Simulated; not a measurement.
{"formula": "La4N2Se2S", "space_group": "C2/m", "property": "Seebeck coefficient against doping and temperature", "of": {"carriers": "holes"}, "method": {"name": "Boltzmann equation at a constant relaxation time, on r²SCAN's bands with spin–orbit coupling", "program": "The DFT code and BoltzTraP2 26.3.1", "known_error": "In our only tests with gaps over 1 eV in r²SCAN, on three oxides and TiCoSb, whose gaps reach 2.2 eV, it fell short of all 14 measured coefficients, typically by a third."}, "notes": ["Each mass is that of one parabolic band with as many holes and the same conductivity or Seebeck coefficient. Those are of the holes alone, and count the undoped crystal's own among them.", "The values without an axis are for grains of all orientations side by side. In so low a symmetry the axes are the conductivity's principal ones, which are found anew at each doping and temperature.", "While one sign of carrier conducts, the coefficient depends on how the relaxation time changes with energy, and not on its length. The second set of values has scattering in proportion to the density of states, which in doped crystals missed measurements by more, nearly always falling short, and sometimes had the wrong sign.", "The highest power factor is sought among the dopings of 10¹⁷ to 10²¹ per cm³ that give the coefficient the carriers' own sign, and leave the Fermi level within 0.5 eV of the gap.", "Doping only moves the Fermi level in the static crystal's bands, which is crude at 10²¹ per cm³. Phonon drag and polarons are left out, and whether the crystal can be so doped or so heated isn't calculated.", "The remaining notes are on the crystal's structure and ground state.", "The gap in r²SCAN is typically 20 to 30% too narrow, by our tests."], "caution": "Some of these results are doubtful; see the notes after them.", "structure": {"cell": {"a": 15.572, "b": 4.08, "c": 7.435, "beta": 109.98}, "sites": [["La", "4i", 0.2131, 0, 0.1705], ["La", "4i", 0.4632, 0, 0.2432], ["N", "4i", 0.3277, 0, 0.0183], ["Se", "4i", 0.1275, 0, 0.5377], ["S", "2a", 0, 0, 0]], "relaxed_in": "r²SCAN", "starting_structure": "a calculated one from the Alexandria database"}, "values": {"net_doping_per_cm3": [1e+18, 1e+19, 1e+20, 1e+21], "seebeck_coefficient_microvolt_per_K": {"300 K": [481, 286, 117, 42], "600 K": [585, 388, 203, 81], "900 K": [624, 463, 272, 120]}, "seebeck_coefficient_with_scattering_by_density_of_states_microvolt_per_K": {"300 K": [425, 231, 68, -34], "600 K": [515, 318, 131, -16], "900 K": [557, 380, 188, 19]}, "seebeck_coefficient_by_axis_microvolt_per_K": {"best conducting": {"300 K": [479, 284, 115, 33], "600 K": [577, 380, 194, 66], "900 K": [645, 449, 257, 100]}, "second": {"300 K": [483, 288, 121, 45], "600 K": [593, 396, 212, 92], "900 K": [648, 475, 285, 135]}, "third": {"300 K": [485, 291, 126, 65], "600 K": [607, 411, 229, 112], "900 K": [504, 497, 309, 158]}}, "conductivity_over_relaxation_time_1e18_per_ohm_m_s": {"300 K": [0.036, 0.36, 3.2, 17], "600 K": [0.028, 0.28, 2.6, 15], "900 K": [0.02, 0.19, 1.8, 12]}, "conductivity_over_relaxation_time_by_axis_1e18_per_ohm_m_s": {"best conducting": {"300 K": [0.071, 0.7, 6.2, 30], "600 K": [0.053, 0.53, 4.8, 25], "900 K": [0.035, 0.35, 3.2, 19]}, "second": {"300 K": [0.026, 0.26, 2.3, 13], "600 K": [0.021, 0.21, 1.9, 12], "900 K": [0.016, 0.15, 1.4, 9.8]}, "third": {"300 K": [0.012, 0.12, 1.1, 8.7], "600 K": [0.01, 0.1, 0.97, 7.3], "900 K": [0.0092, 0.08, 0.77, 6.1]}}, "undoped_seebeck_coefficient_microvolt_per_K": {"600 K": 11, "900 K": -104}, "undoped_seebeck_coefficient_with_scattering_by_density_of_states_microvolt_per_K": {"600 K": 392, "900 K": 63}, "undoped_seebeck_coefficient_by_axis_microvolt_per_K": {"best conducting": {"600 K": -869, "900 K": -652}, "second": {"600 K": 1079, "900 K": 727}, "third": {"600 K": 126, "900 K": 134}}, "undoped_conductivity_over_relaxation_time_1e18_per_ohm_m_s": {"600 K": 7.9e-05, "900 K": 0.0058}, "undoped_conductivity_over_relaxation_time_by_axis_1e18_per_ohm_m_s": {"best conducting": {"600 K": 0.0001, "900 K": 0.0089}, "second": {"600 K": 7.9e-05, "900 K": 0.0048}, "third": {"600 K": 5.5e-05, "900 K": 0.0037}}, "undoped_carriers_of_each_sign_per_cm3": {"600 K": 1400000000000000.0, "900 K": 1.3e+17}, "fermi_level_below_the_valence_band_top_eV": {"300 K": [-0.08, -0.02, 0.07, 0.26], "600 K": [-0.23, -0.1, 0.03, 0.22], "900 K": [-0.41, -0.23, -0.05, 0.17]}, "conductivity_mass_in_electron_masses": {"300 K": [0.78, 0.79, 0.88, 1.6], "600 K": [1.0, 1.0, 1.1, 1.9], "900 K": [1.5, 1.5, 1.6, 2.4]}, "seebeck_mass_in_electron_masses": {"300 K": [0.91, 0.91, 0.94, 1.4], "600 K": [1.0, 1.0, 1.1, 1.4], "900 K": [1.2, 1.2, 1.3, 1.5]}, "highest_power_factor_over_relaxation_time_1e10_W_per_m_K2_s": {"300 K": 4.5, "600 K": 12, "900 K": 18}, "doping_at_that_power_factor_per_cm3": {"300 K": 7e+19, "600 K": 2e+20, "900 K": 5e+20}, "seebeck_coefficient_at_that_power_factor_microvolt_per_K": {"300 K": 139, "600 K": 145, "900 K": 161}, "gap_of_these_bands_eV": 1.17}, "ground_state": {"method": "r²SCAN", "program": "dft", "energy_above_hull_meV_per_atom": 21, "magnetic_order": "none"}, "notes_on_the_results": {"notes": ["The undoped crystal's own electrons and holes change the coefficient by 10 μV/K or more up to 10¹⁸ per cm³ at 900 K, and the second set's often at heavier doping and lower temperature too. Those values hang on the gap, and on giving electrons and holes the same relaxation time. r²SCAN usually makes a gap too narrow. HSE06 gives these bands a gap of 1.62 eV.", "The bands have a gap of 1.17 eV, against a gap of 1.19 eV without spin–orbit coupling. r²SCAN puts empty f bands too low and filled ones too high, so these results would be unreliable if the narrow f bands of La lay near a band edge, which this calculation doesn't tell.", "Within 0.3 eV of their top, the valence bands have maxima at Γ (one valley).", "The sums count the calculated bands' states within 1.2 eV of the band edges, with BoltzTraP2's limit on the Fermi function's argument (fd._FD_XMAX) set to 60. For the second set, our script finds the mean squared velocity at each energy in bins of 0.005 meV, on up to eight randomly shifted k-meshes.", "BoltzTraP2 interpolated the bands from 216 k-points that symmetry leaves distinct, and misses further points near the edges by about 1 meV. As a check, the sums were repeated with those further points in the interpolation, with other random shifts. That changes the given tables of Seebeck coefficients and conductivities by 2% or less, with a coefficient's size taken as at least 86 μV/K and at most 500.", "The undoped values hang on the gap, and the coefficient above all on the assumption that electrons and holes have the same relaxation time. At 900 K the two sets disagree even in its sign, so the bands alone don't settle it. At 600 K they hold only for a perfect crystal, since a real one's defects can outnumber so few carriers. At 300 K so few carriers cross the gap that they aren't given."]}, "run_times": {"this_property": ["r²SCAN+SOC single point with band energies, 3 runs (9 atoms, 48 k-points): from 18 s (bands at 58 k-points) to 42 s (bands at 139 k-points) on 16 vCPUs (AMD EPYC), summing to 81 s.", "BoltzTraP2, band interpolation and Boltzmann transport, 2 runs (9 atoms, 7 bands): 13 s (252 irreducible k-points) and 14 s (216 irreducible k-points) on 4 vCPUs (AMD EPYC).", "BoltzTraP2, band interpolation and search for valleys (9 atoms, 7 bands, 216 irreducible k-points): 3 s on 4 vCPUs (AMD EPYC).", "Together these used 24 vCPU-minutes."]}}